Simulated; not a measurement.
{"formula": "BiSb7Te12", "space_group": "C2/m", "property": "band gap under pressure", "method": {"name": "r²SCAN+rVV10, from cells of slightly less and more volume with the shape and atoms relaxed, at 0 K", "program": "dft", "known_error": "In our tests of r²SCAN on nine mostly stiff crystals without moments, the gap's dE/d ln V was on average 1.0 eV from the measured one and its dE/dP 7 meV per GPa, though a soft crystal's error per GPa can be many times that."}, "notes": ["Its molecules, chains or layers are only weakly bound to one another, so the modulus, and any slope per GPa, is rough.", "The remaining notes are on the crystal's structure and ground state.", "The ground state's band edges weren't searched for again with spin–orbit coupling, so its gap with that may be too wide. The ground state's two gaps alone don't show whether spin–orbit coupling has inverted the bands.", "Without spin–orbit coupling, the gap in r²SCAN+rVV10 of a compound of Pb, Bi or Po can be far wider than the real one, as it is in PbTe and Bi₂Te₃.", "With spin–orbit coupling a gap in r²SCAN+rVV10 is usually too narrow, unless the bands are inverted, so it needn't be nearer the real one than the gap without."], "caution": "Some of these results are doubtful; see the notes after them.", "values": {"gap_slope_with_pressure_meV_per_GPa": -135, "gap_slope_with_log_volume_eV": 3.9, "least_direct_gap_slope_with_log_volume_eV": null, "hydrostatic_bulk_modulus_GPa": 29.0}, "structure": {"cell": {"a": 14.898, "b": 17.192, "c": 11.474, "beta": 115.62}, "sites": [["Bi", "4i", 0.1035, 0, 0.8066], ["Sb", "4i", 0.3949, 0, 0.1879], ["Sb", "8j", 0.1004, 0.2498, 0.8055], ["Sb", "8j", 0.146, 0.375, 0.1919], ["Sb", "8j", 0.1477, 0.1257, 0.1908], ["Te", "2a", 0, 0, 0], ["Te", "2b", 0, 0.5, 0], ["Te", "4g", 0, 0.2499, 0], ["Te", "4i", 0.2198, 0, 0.6411], ["Te", "4i", 0.2852, 0, 0.3531], ["Te", "8j", 0.0341, 0.3754, 0.3547], ["Te", "8j", 0.0393, 0.1284, 0.3591], ["Te", "8j", 0.215, 0.2503, 0.6455], ["Te", "8j", 0.2491, 0.3741, -0.0004]], "relaxed_in": "r²SCAN+rVV10", "starting_structure": "an ordered model of a disordered alloy, made by putting other elements into a structure from the Materials Project or the Crystallography Open Database and relaxing it with the learned potential PET-OMat"}, "ground_state": {"method": "r²SCAN+rVV10", "program": "dft", "energy_above_hull_meV_per_atom": 0, "band_gap_eV": 0.32, "band_gap_with_spin_orbit_eV": 0.18, "magnetic_order": "none"}, "notes_on_the_results": {"notes": ["With 1% less and more volume (steps of 0.01 in ln V), and the shape and atoms relaxed, the pressure changes by +0.31 and −0.27 GPa, which is a bulk modulus of 29.0 GPa. Each 1% of volume changes a by 0.17%, b by 0.17% and c by 0.56%, and the angles too.", "The r²SCAN+rVV10 gap changes by −39 meV when squeezed and by +39 meV when stretched, so dE/d ln V is 3.90 eV and dE/dP is −134.5 meV per GPa.", "The least direct gap is given no slope, since the cell folds the bands of a smaller one.", "Spin–orbit coupling may invert the bands, and these values, which leave it out, could then be far off."]}, "run_times": {"this_property": ["r²SCAN+rVV10 relaxation in a fixed cell, 9 runs (40 atoms, 36 k-points): from 37 s (1 step) to 5.1 min (6 steps) on 16 vCPUs, summing to 18 min.", "r²SCAN+rVV10 single point with band energies, 3 runs (40 atoms, 3×3×3 k-mesh, bands at 26 k-points): 44 to 46 s each on 16 vCPUs (AMD EPYC), summing to 2.3 min.", "Together these used 5.4 vCPU-hours."]}}